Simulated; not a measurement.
{"formula": "SrRh2F11", "space_group": "I4/mcm", "property": "electronic permittivity and Born charges", "method": {"name": "HSE06 perturbation theory, with the ions held, on the structure from r²SCAN, in its magnetic order and averaged over that order's domains", "program": "dft", "known_error": "In our tests of HSE06 on 15 magnetic insulators, beside four in which it gave no value or didn't finish, the electronic permittivity was typically 6% from the measured one, and no crystal's mean error was much over 10%, except in two compounds of Eu, whose values were 20 and 51% too high, but no tested crystal had a moment on a 4d or 5d metal."}, "notes": ["The structure's stability wasn't tested in HSE06.", "The remaining notes are on the crystal's structure and ground state.", "r²SCAN can choose the wrong magnetic order, or give one to a crystal that really has none."], "caution": "Some of these results are doubtful; see the notes after them.", "structure": {"cell": {"a": 8.948, "c": 10.621}, "sites": [["Sr", "4a", 0, 0, 0.25], ["Rh", "8h", 0.1573, 0.6573, 0], ["F", "4d", 0, 0.5, 0], ["F", "8h", 0.3017, 0.8017, 0], ["F", "32m", 0.0551, 0.2339, 0.3746]], "relaxed_in": "r²SCAN", "starting_structure": "a calculated one from the Alexandria database"}, "values": {"electronic_permittivity": null, "refractive_index": null, "principal_refractive_indices": null, "birefringence": null, "reflectance_below_the_gap": null, "electronic_polarisability_Å3_per_formula_unit": null, "electronic_permittivity_tensor": null, "born_charges_e": null}, "ground_state": {"method": "r²SCAN", "program": "dft", "energy_above_hull_meV_per_atom": 20, "magnetic_order": "ferromagnetic", "kind_of_order_is_decided_in_this_method": false}, "notes_on_the_results": {"notes": ["Those differ slightly, which adds to the error of any difference between the runs, and can by itself fail a check.", "The numbers that follow are only as calculated, and are too unsure to count as results. The response to a field didn't converge with the k-points of our usual mesh, and a run on a finer one gave no result.", "Electronic permittivity ε∞, with the ions held: 7.74 in the plane of a and b and 2.45 along c, with a mean of 5.98. Well below the gap and above the vibrations, the mean gives a refractive index of 2.445, and the birefringence is 1.216, with the lower index for a field along c.", "Born charges in e, as means over directions: Sr +4.56 (principal values +3.15, +5.26 and +5.26), Rh +3.56 (principal values +1.35, +3.68 and +5.66), F1 +2.78 (principal values −1.00, −0.22 and +9.55), F2 −1.96 (principal values −5.60, −0.24 and −0.03), F3 −1.32 (principal values −3.68, −0.80 and +0.52).", "Where the gap without exact exchange is narrow or closed, as it is here, HSE06's electronic permittivity can be far off.", "The remaining notes are on the crystal's structure and ground state.", "The magnetic order is undecided, since no other order was obtained on this structure.", "A distortion to a lower symmetry shifts atoms by up to 0.06 Å, which is averaged out in the structure that is given.", "Without a U, the gap in r²SCAN of a compound with moments on an open d shell can be several times too narrow.", "The ground state leaves out spin–orbit coupling, which is strong on Rh, and can change or remove the moments, and with them the order and any gap."]}, "run_times": {"this_property": ["HSE06 single point (28 atoms, 3×3×3 k-mesh, spin-polarised): 1.8 min on 16 vCPUs (Intel Xeon).", "HSE06 DFPT permittivity and Born charges with their ground state (28 atoms, 3×3×3 k-mesh, spin-polarised): 1.8 h on 32 vCPUs (AMD EPYC).", "PBEsol+U single point, 2 runs (28 atoms, 3×3×3 k-mesh, spin-polarised): 2.8 to 4.3 min each on 4 vCPUs (Intel Xeon).", "PBEsol+U search for the lowest filling of the orbitals (28 atoms, 2×2×2 k-mesh, spin-polarised, light settings): 10 min on 4 vCPUs (Intel Xeon).", "PBEsol+U single point, 3 runs (28 atoms, 3×3×3 k-mesh, spin-polarised): 64 s to 1.8 min each on 4 vCPUs (Intel Xeon), summing to 4.4 min.", "PBEsol+U single point (28 atoms, 105 k-points, spin-polarised): 52 s on 16 vCPUs (Intel Xeon).", "PBEsol+U single point with band energies, 2 runs (28 atoms, 105 k-points, spin-polarised): 73 s (bands at 48 k-points) and 83 s (bands at 68 k-points) on 16 vCPUs (Intel Xeon).", "HSE06 DFPT permittivity and Born charges with their ground state, unfinished (28 atoms, 105 k-points, spin-polarised): 12 h on 32 vCPUs (Intel Xeon).", "Together these used 453 vCPU-hours."]}}